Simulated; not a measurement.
{"formula": "La(H2PO2)3", "space_group": "P-1", "property": "Seebeck coefficient against doping and temperature", "of": {"carriers": "electrons"}, "method": {"name": "Boltzmann equation at a constant relaxation time, on r²SCAN's bands with spin–orbit coupling", "program": "The DFT code and BoltzTraP2 26.3.1", "known_error": "In our only tests with gaps over 1 eV in r²SCAN, on three oxides and TiCoSb, whose gaps reach 2.2 eV, it fell short of all 14 measured coefficients, typically by a third. Our checks add no k-points between the lines that a note describes, so a value can occasionally be off by several times what they show, above all where many bands cross near an edge, as in a supercell."}, "notes": ["Each mass is that of one parabolic band with as many electrons and the same conductivity or Seebeck coefficient.", "The values without an axis are for grains of all orientations side by side. In so low a symmetry the axes are the conductivity's principal ones, which are found anew at each doping and temperature.", "While one sign of carrier conducts, the coefficient depends on how the relaxation time changes with energy, and not on its length. The second set of values has scattering in proportion to the density of states, which in doped crystals missed measurements by more, nearly always falling short, and sometimes had the wrong sign.", "Doping only moves the Fermi level in the static crystal's bands, which is crude at 10²¹ per cm³. Phonon drag and polarons are left out, and whether the crystal can be so doped or so heated isn't calculated.", "The remaining notes are on the crystal's structure and ground state.", "The gap in r²SCAN is typically 20 to 30% too narrow, by our tests."], "caution": "Some of these results are doubtful; see the notes after them.", "structure": {"cell": {"a": 6.783, "b": 7.097, "c": 8.862, "alpha": 82.21, "beta": 74.59, "gamma": 71.83}, "sites": [["La", "2i", 0.2288, 0.4203, 0.1441], ["H", "2i", 0.1241, 0.8469, 0.6756], ["H", "2i", 0.1551, 0.9366, 0.8975], ["H", "2i", 0.2927, 0.8232, 0.3349], ["H", "2i", 0.2966, 0.4121, 0.5577], ["H", "2i", 0.3334, 0.0917, 0.5604], ["H", "2i", 0.399, 0.1401, 0.8107], ["P", "2i", 0.1784, 0.2785, 0.5628], ["P", "2i", 0.2204, 0.7756, 0.802], ["P", "2i", 0.3969, 0.8624, 0.1792], ["O", "2i", 0.0166, 0.2873, 0.7191], ["O", "2i", 0.0951, 0.3086, 0.4165], ["O", "2i", 0.1245, 0.612, 0.893], ["O", "2i", 0.2814, 0.0651, 0.1198], ["O", "2i", 0.4271, 0.6875, 0.0834], ["O", "2i", 0.4601, 0.7159, 0.7403]], "relaxed_in": "r²SCAN", "starting_structure": "a measured one from the Crystallography Open Database"}, "values": {"net_doping_per_cm3": [1e+18, 1e+19, 1e+20, 1e+21], "seebeck_coefficient_microvolt_per_K": {"300 K": [-844, -646, -447, -245], "600 K": [-866, -668, -469, -269], "900 K": [-888, -689, -491, -291]}, "seebeck_coefficient_with_scattering_by_density_of_states_microvolt_per_K": {"300 K": [-847, -648, -449, -244], "600 K": [-857, -659, -460, -258], "900 K": [-888, -689, -491, -292]}, "seebeck_coefficient_by_axis_microvolt_per_K": {"best conducting": {"300 K": [-848, -650, -451, -248], "600 K": [-866, -667, -469, -268], "900 K": [-883, -684, -486, -286]}, "second": {"300 K": [-820, -621, -423, -224], "600 K": [-873, -675, -476, -278], "900 K": [-920, -722, -524, -326]}, "third": {"300 K": [-820, -621, -423, -224], "600 K": [-868, -670, -471, -272], "900 K": [-917, -718, -520, -322]}}, "conductivity_over_relaxation_time_1e18_per_ohm_m_s": {"300 K": [0.00015, 0.0015, 0.015, 0.15], "600 K": [9.3e-05, 0.00093, 0.0093, 0.089], "900 K": [6.3e-05, 0.00063, 0.0063, 0.061]}, "conductivity_over_relaxation_time_by_axis_1e18_per_ohm_m_s": {"best conducting": {"300 K": [0.0004, 0.004, 0.039, 0.39], "600 K": [0.00024, 0.0024, 0.024, 0.24], "900 K": [0.00016, 0.0016, 0.016, 0.16]}, "second": {"300 K": [3.6e-05, 0.00036, 0.0036, 0.033], "600 K": [2.1e-05, 0.00021, 0.0021, 0.02], "900 K": [1.5e-05, 0.00015, 0.0015, 0.015]}, "third": {"300 K": [2.5e-05, 0.00025, 0.0024, 0.023], "600 K": [1.4e-05, 0.00014, 0.0014, 0.013], "900 K": [1e-05, 0.0001, 0.001, 0.0096]}}, "fermi_level_above_the_conduction_band_bottom_eV": {"300 K": [-0.22, -0.16, -0.1, -0.04], "600 K": [-0.47, -0.35, -0.23, -0.11], "900 K": [-0.73, -0.55, -0.38, -0.19]}, "conductivity_mass_in_electron_masses": {"300 K": [190, 190, 190, 190], "600 K": [300, 300, 300, 320], "900 K": [440, 440, 450, 460]}, "seebeck_mass_in_electron_masses": {"300 K": [15, 15, 15, 14], "600 K": [9.0, 9.0, 8.9, 8.5], "900 K": [7.0, 7.0, 7.0, 6.8]}, "highest_power_factor_over_relaxation_time_1e10_W_per_m_K2_s": {"300 K": 0.88, "600 K": 0.64, "900 K": 0.52}, "doping_at_that_power_factor_per_cm3": {"300 K": 1e+21, "600 K": 1e+21, "900 K": 1e+21}, "seebeck_coefficient_at_that_power_factor_microvolt_per_K": {"300 K": -245, "600 K": -269, "900 K": -291}, "gap_of_these_bands_eV": 5.47}, "ground_state": {"method": "r²SCAN", "program": "dft", "energy_above_hull_meV_per_atom": 48, "magnetic_order": "none"}, "notes_on_the_results": {"notes": ["The electrons are so heavy that they may hop rather than move in bands, which the calculation assumes.", "The bands have a gap of 5.47 eV, against a gap of 5.53 eV without spin–orbit coupling. r²SCAN puts empty f bands too low and filled ones too high, so these results would be unreliable if the narrow f bands of La lay near a band edge, which this calculation doesn't tell.", "Within 0.3 eV of their bottom, the conduction bands have minima at the zone-boundary point k = (0, 0.5, 0.5) (one valley), at the zone-boundary point k = (0.5, 0.5, 0) (one valley, 0.02 eV higher), at the zone-boundary point k = (0.5, 0.5, 0) (one valley, 0.07 eV higher), at the zone-boundary point k = (0.5, 0.5, 0) (one valley, 0.10 eV higher) and further off at other points. Here k is in the reciprocal axes of the conventional cell. Valleys with a barrier of under 15 meV between them count as one. Where two bands cross, the interpolation can make the crossing look like a valley.", "The sums count the calculated bands' states within 1.2 eV of the band edges, with BoltzTraP2's limit on the Fermi function's argument (fd._FD_XMAX) set to 60. For the second set, our script finds the mean squared velocity at each energy in bins of 0.005 meV, on up to eight randomly shifted k-meshes.", "BoltzTraP2 interpolated the bands from 242 k-points that symmetry leaves distinct, and misses further points near the edges by about 1 meV. The crystal's lattice planes lie up to 8.5 Å apart, so each k-point near a band edge was put on a line of 12 across the zone, at right angles to those planes. As a check, the sums were repeated with lines of half as many, and with a Fourier series that is smoother from one line to the next, each time with other random shifts. That changes the given tables of Seebeck coefficients and conductivities by 2% or less, with a coefficient's size taken as at least 86 μV/K and at most 500.", "The highest power factor is sought among the dopings of 10¹⁷ to 10²¹ per cm³ that give the coefficient the carriers' own sign, and leave the Fermi level within 0.5 eV of the gap. At 300, 600 and 900 K it is still rising at one of those limits."]}, "run_times": {"this_property": ["r²SCAN+SOC single point with band energies, 2 runs (32 atoms, 32 k-points): 60 s (bands at 40 k-points) and 85 s (bands at 61 k-points) on 16 vCPUs (Intel Xeon).", "r²SCAN+SOC single point with band energies (32 atoms, 32 k-points, bands at 187 k-points): 2.7 min on 16 vCPUs (Intel Xeon).", "BoltzTraP2, band interpolation and Boltzmann transport, 3 runs (32 atoms, 30 bands): from 40 s to 68 s (both of those: 242 irreducible k-points) on 4 vCPUs, summing to 2.7 min.", "BoltzTraP2, band interpolation and search for valleys (32 atoms, 30 bands, 61 irreducible k-points): 2 s on 4 vCPUs (Intel Xeon).", "Together these used 92 vCPU-minutes."]}}